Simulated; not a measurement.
{"material": "amorphous Al₅₁Ti₂₉La₂₀ oxide", "family": "amorphous high-κ oxides", "design": {"base": "Al", "second": "Ti", "second_percent": 29, "third": "La", "third_percent": 20, "fourth": null, "fourth_percent": 0, "nitrogen": 0}, "nominal_atomic_percent": {"Al": 19.28, "La": 7.56, "O": 62.19, "Ti": 10.96}, "method": "The learned potential PET-MAD-S 1.6 cooled 6 melts of about 100 atoms (starting temperature 3500 to 4100 K) at 76 to 91 K/ps, with its pressure corrected to DFT's, to 45% of their starting temperature, and then to 300 K in a few ps. r²SCAN+rVV10 then relaxed each glass's atoms and volume at 0 K. Springs kept the hot anions from pairing. So fast a quench leaves more disorder than a real glass has, and the composition may really crystallise or unmix. VASP then calculated the cells in r²SCAN+rVV10 at one k-point, without spin. A cell counts as relaxed if no force is over 0.15 eV/Å. A learned potential proposes how the ions follow a strain or a field, and directions in which it slides are pinned. That can leave one cell's modulus a fifth too high. The moduli are Voigt's averages, an upper bound. Neighbours are counted within 1.32 times the cation's usual distance to its three nearest anions, and their means are over the cations. The mean bond length averages each kind of bond's median. The formation energy is from the elements' crystals and molecules, whose runs had their own cutoff and k-meshes, with no correction. The electrons' responses are plain r²SCAN's. The spectrum is of independent electrons on a finer mesh, with the empty bands raised by HSE06's shift. Tauc's line is fitted where α is 30,000 to 200,000 per cm, and no gap is given where it ends well below the cells' lowest transitions. The index is at 633 nm, from ε∞ in a finite field, with that spectrum's dispersion.", "check_against_measurements": {"summary": "Against measurements on dense films and bulk glasses of oxides and oxynitrides, this method's mean error, and its root-mean-square error in a change, were: density 1% low and 5% (45 cases); Young's modulus 18% low and 21% (29 cases); index 1% high and 3% (34 cases); dielectric constant κ 3% low and 37% (76 cases); Tauc gap 13% low and 23% (31 cases, and 1 with no value). Over amorphous materials of all sorts, they were 1% high and 2% for 50 bond lengths, and 1% high and 13% for 53 coordination numbers. No formation energy or thermal conductivity was compared.", "properties": {"density": {"bar": "met", "least_change_taken_as_resolved": "12%"}, "Young's modulus": {"bar": "missed, with an error in a change of 21% (23% among films), against a bar of 11% and 64% for predicting no change", "least_change_taken_as_resolved": "26%"}, "refractive index": {"bar": "missed, with an error in a change of 4.1% among films, against a bar of 3.5% and 19% for predicting no change", "least_change_taken_as_resolved": "7%"}, "dielectric constant κ": {"bar": "missed, with an error in a change of 37% (45% among films), against a bar of 15% and 90% for predicting no change", "least_change_taken_as_resolved": "57%"}, "Tauc gap": {"bar": "missed, with an error in a change of 23%, against a bar of 9% and 39% for predicting no change", "least_change_taken_as_resolved": "26%"}, "mean bond length": {"bar": "missed, with an error in a change of 2.7% among films, against a bar of 2% and 22% for predicting no change", "least_change_taken_as_resolved": "4%"}, "mean coordination number": {"bar": "missed, with an error in a change of 13% (15% among films), against a bar of 10% and 69% for predicting no change", "least_change_taken_as_resolved": "17%"}}}, "density_g_per_cm3": {"mean": 4.23, "standard_error": 0.039, "cells": 6}, "youngs_modulus_gpa": {"mean": 117.68, "standard_error": 5.287, "cells": 5}, "refractive_index": {"mean": 1.955, "standard_error": 0.012, "cells": 4}, "static_dielectric_constant": {"mean": 16.27, "standard_error": 1.297, "cells": 4}, "tauc_gap_ev": {"mean": 4.578, "standard_error": 0.07, "cells": 4}, "mean_coordination": {"mean": 5.496, "standard_error": 0.056, "cells": 6}, "mean_bond_length_angstrom": {"mean": 2.059, "standard_error": 0.009, "cells": 6}, "formation_energy_ev_per_atom": {"mean": -3.39, "standard_error": 0.003, "cells": 6}, "reuss_lower_bound_on_youngs_modulus_gpa": 106.39, "neighbours": {"Al": {"O": {"number": 4.522, "median_distance_angstrom": 1.8}}, "La": {"O": {"number": 8.222, "median_distance_angstrom": 2.562}}, "O": {"Al": {"number": 1.398, "median_distance_angstrom": 1.8}, "La": {"number": 0.995, "median_distance_angstrom": 2.562}, "Ti": {"number": 0.946, "median_distance_angstrom": 1.912}}, "Ti": {"O": {"number": 5.333, "median_distance_angstrom": 1.912}}}, "spectrum": {"note": "Near and below the gap it includes the defect states that so fast a quench leaves.", "photon_energy_ev": [3.6, 4.1, 4.6, 5.1, 5.6, 6.1, 6.6, 7.1, 7.6], "epsilon_2": [0.0, 0.0, 0.05, 0.417, 1.36, 2.318, 2.691, 3.002, 3.276]}, "notes_on_the_results": {"remarks": ["Cell 1 gave no elastic constants. They came out unstable, which this method's noise can cause.", "HSE06's highest filled and lowest empty levels at Γ, which may be a defect's, lie 4.27, 4.26, 4.55, 4.28 eV apart in the cells. It puts the six levels on each side of the gap 1.27 eV further apart, on average, than r²SCAN does.", "Tauc's line is fitted to the cells' mean r²SCAN spectrum of independent electrons, raised by that much, where α is 30,000 to 200,000 cm⁻¹. α first reaches 10,000 cm⁻¹ at 4.75 eV and 100,000 cm⁻¹ at 5.40 eV.", "The cells' own indices are 1.980, 1.972, 1.935, 1.935, and those cells' mean density is 4.193 g/cm³."]}, "run_times": ["melt and quench on the learned potential PET-MAD-S 1.6 (with VASP's single points, to correct its pressure), 6 runs (98 to 103 atoms): 4,591 to 7,649 s each on 4 vCPUs (AMD EPYC).", "r²SCAN+rVV10 relaxation in VASP, 6 runs (98 to 103 atoms): 318 to 1,140 s each on 16 vCPUs (AMD EPYC, Intel Xeon).", "r²SCAN response to a field in VASP, 4 runs (98 to 103 atoms): 959 to 2,683 s each on 16 vCPUs (AMD EPYC, Intel Xeon).", "r²SCAN+rVV10 force constants in VASP, 4 runs (98 to 103 atoms): 591 to 858 s each on 16 vCPUs (AMD EPYC, Intel Xeon).", "r²SCAN+rVV10 elastic constants in VASP, with no result: 1,912 s on 16 vCPUs (AMD EPYC).", "HSE06 levels in VASP, 4 runs (98 to 103 atoms): 217 to 337 s each on 16 vCPUs (AMD EPYC, Intel Xeon).", "r²SCAN optical spectrum in VASP, 4 runs (98 to 103 atoms): 845 to 1,872 s each on 16 vCPUs (AMD EPYC).", "r²SCAN+rVV10 elastic constants in VASP, 5 runs (98 to 103 atoms): 849 to 2,222 s each on 16 vCPUs (AMD EPYC, Intel Xeon)."]}